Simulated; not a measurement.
{"formula": "Eu2SF2", "space_group": "P-3m1", "property": "relaxed structure and formation energy", "method": {"name": "r²SCAN", "program": "dft", "known_error": "On oxides and halides in our tests, it missed measured formation enthalpies by 0.07 eV per atom and volumes by 1% on average. Its competing phases and elements may have used any of our builds. Put on one zero, their energies agreed within 0.13 meV per atom in nine of ten, but about one magnetic run in fifty ended in another state."}, "notes": ["A learned potential took the relaxation's first steps, and DFT finished it. No distortion of lower symmetry was looked for, except any that an order of spins or orbitals brings, so the crystal may be unstable against one.", "The hull is built from a list of measured and predicted phases of these elements, in the same method. Most of those were relaxed by a learned potential and then loosely by DFT, which in a few left the potential's cell as it was.", "Our list of phases has no other structure of this formula, so none was compared.", "r²SCAN can make the volume of a compound of divalent Eu 5% too small.", "r²SCAN can choose the wrong magnetic order, or give one to a crystal that really has none."], "caution": "Some of these results are doubtful; see the notes after them.", "structure": {"cell": {"a": 4.108, "c": 6.831}, "sites": [["Eu", "2d", "1/3", "2/3", 0.2542], ["S", "1a", 0, 0, 0], ["F", "2d", "1/3", "2/3", 0.6187]], "relaxed_in": "r²SCAN", "before_relaxation": {"source": "a calculated one, made by putting other elements into a structure from the Materials Project or the Crystallography Open Database and relaxing it with the learned potential PET-OMat", "space_group": "P-3m1", "cell": {"a": 4.129, "c": 6.861}, "sites": [["Eu", "2d", "1/3", "2/3", 0.2528], ["S", "1a", 0, 0, 0], ["F", "2d", "1/3", "2/3", 0.6186]]}}, "values": {"formation_energy_eV_per_atom": -3.417, "energy_above_hull_meV_per_atom": 19, "cohesive_energy_eV_per_atom": 5.23, "band_gap_eV": 0.46, "gap_is_direct": false, "least_direct_gap_eV": 0.52, "density_g_per_cm3": 6.22, "volume_Å3_per_atom": 19.97, "magnetic_order": "ferromagnetic", "kind_of_order_is_decided_in_this_method": false, "net_moment_μB_per_formula_unit": 14.0, "dimensions_of_bonding": 3, "is_polar": false, "nearest_neighbours_Å": {"Eu–F": 2.49, "Eu–S": 2.94}, "neighbours": {"Eu": "4 F (1 at 2.49 and 3 at 2.53 Å) and 3 S at 2.94 Å", "S": "6 Eu at 2.94 Å", "F": "4 Eu (1 at 2.49 and 3 at 2.53 Å)"}, "lowest_mixture_of_other_formulas": [{"formula": "EuF2", "space_group": "Fm-3m", "share_of_atoms": 0.6, "formation_energy_eV_per_atom": -4.09, "structure_is_from": "the Materials Project"}, {"formula": "EuS", "space_group": "Fm-3m", "share_of_atoms": 0.4, "formation_energy_eV_per_atom": -2.456, "structure_is_from": "the Materials Project"}], "energy_above_that_mixture_meV_per_atom": 19}, "notes_on_the_results": {"notes": ["Through its 3 S and 4 F, Eu shares edges with 12 Eu, and corners with 3 Eu.", "The formation energy is relative to distorted bcc Eu (antiferromagnetic in r²SCAN), orthorhombic S₈ and F₂ molecules.", "The magnetic order is undecided, since the lowest states are too close to rank with confidence.", "The gap depends on the order: in r²SCAN and on the same k-points, another state, with opposed spins and no net moment, has a gap that is 0.14 eV wider.", "The band gap is indirect, from a point near k = (0.15, 0.05, 0.5) to M. Both edges of the gap belong to the majority spin. The least direct gap within one spin lies at M. r²SCAN puts europium's filled 4f states too high, so the real gap may be much wider than r²SCAN's. Here k is in the reciprocal axes of the conventional cell."]}, "run_times": {"relaxation_and_ground_state": ["r²SCAN single point, 12 runs (spin-polarised): from 4 s (5 atoms, 144 k-points, light settings) to 14 s (10 atoms, 225 k-points) on 4 vCPUs, summing to 84 s.", "r²SCAN relaxation (5 atoms, 240 k-points, spin-polarised, 5 steps): 8 s on 4 vCPUs (AMD EPYC).", "r²SCAN single point with band energies (5 atoms, 450 k-points, bands at 175 k-points, spin-polarised): 11 s on 16 vCPUs (Intel Xeon).", "r²SCAN single point with band energies, 2 runs (5 atoms, 450 k-points, spin-polarised): 8 s (bands at 15 k-points) and 9 s (bands at 44 k-points) on 4 vCPUs (AMD EPYC).", "Together these used 10 vCPU-minutes."]}}